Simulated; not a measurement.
{"formula": "BeTe", "space_group": "F-43m", "property": "the electronic permittivity and Born charges in a chosen functional, on the same structure", "method": {"name": "the electrons' response, starting from the crystal as relaxed in r²SCAN", "program": "our DFT code", "settings": {"functional": "hse06"}, "run_in": "HSE06", "as_run": ["Our DFT code calculated the response to a field by perturbation theory in HSE06, on the structure from r²SCAN."], "by_quantity": ["birefringence: HSE06, on the structure from r²SCAN, of the electrons alone, at long wavelengths; in size", "electronic permittivity: HSE06, on the structure from r²SCAN", "refractive index: HSE06, on the structure from r²SCAN, of the electrons alone, at long wavelengths"], "in_general": "Perturbation theory in the chosen functional, with no U, gives the electrons' response to a uniform field, with local fields and exchange and correlation. The structure and magnetic order stay the ground state's, so a difference between functionals is the electrons' alone. Against about 20 crystals' measurements, the mean permittivity in PBEsol was typically 10% high, in r²SCAN 4% high and in HSE06 2% off, more at narrow gaps. Our DFT code, or in a repeat VASP, gives the permittivity and the Born charges, and our own scripts impose the crystal's symmetry and the charges' sum rule, and take square roots for the indices."}, "notes": ["Our DFT code calculated the response to a field by perturbation theory in HSE06, on the structure from r²SCAN."], "values": {"electronic_permittivity_in_HSE06": 6.78, "refractive_index_in_HSE06": 2.605, "birefringence_in_HSE06": 0}, "structure": {"cell": {"a": 5.658}, "sites": [["Be", "4a", 0, 0, 0], ["Te", "4c", 0.25, 0.25, 0.25]], "relaxed_in": "r²SCAN", "starting_structure": "a calculated one from the Materials Project"}, "notes_on_the_results": {"notes": ["Electronic permittivity ε∞, with the ions held: 6.78. Well below the gap and above the vibrations, the mean gives a refractive index of 2.605.", "Born charges in e, as means over directions: Be +1.42, Te −1.42."]}, "run_times": {"this_calculation": ["Our DFT code, HSE06 single point (2 atoms, 4×4×4 k-mesh): 5 s on 16 vCPUs (Intel Xeon).", "Our DFT code, HSE06 DFPT permittivity and Born charges with their ground state (2 atoms, 4×4×4 k-mesh, 6×6×6 k-mesh for the field's response in a reduced basis, 3×3×3 k-mesh for the exact exchange in that response): 25 s on 16 vCPUs (AMD EPYC).", "Together these used 8.0 vCPU-minutes."]}}